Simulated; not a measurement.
{"formula": "BaZrSi3O9", "space_group": "P-6c2", "property": "band gap", "method": {"name": "HSE06, without phonons or spin–orbit coupling, but for the values that name the coupling", "program": "dft"}, "structure": {"cell": {"a": 6.785, "c": 10.059}, "sites": [["Ba", "2a", 0, 0, 0], ["Zr", "2c", "1/3", "2/3", 0], ["Si", "6k", 0.4436, 0.054, 0.25], ["O", "6k", 0.4213, 0.2842, 0.25], ["O", "12l", 0.0857, 0.4061, 0.117]], "relaxed_in": "r²SCAN", "starting_structure": "a calculated one from the Materials Project"}, "values": {"band_gap_eV": 6.52, "gap_type": "indirect", "valence_top_at": "K", "conduction_bottom_at": "Γ", "least_direct_gap_eV": 6.58, "least_direct_gap_at": "K", "band_gap_with_spin_orbit_eV": 6.52}, "ground_state": {"method": "r²SCAN", "program": "dft", "energy_above_hull_meV_per_atom": 0, "band_gap_eV": 5.38, "magnetic_order": "none"}, "notes_on_the_results": {"notes": ["Spin–orbit coupling doesn't change the gap in r²SCAN on this structure, and so is taken not to change HSE06's."], "on_the_method": {"known_error": "In our tests on 19 crystals other than halides to which it gave over 6 eV, HSE06 missed the measured gap, mostly an edge of absorption, by 0.65 eV on average, and was usually too narrow."}}, "run_times": {"this_property": ["HSE06 single point with band energies (28 atoms, 18 k-points, bands at 2 k-points): 35 s on 16 vCPUs (AMD EPYC).", "r²SCAN+SOC single point with band energies (28 atoms, 48 k-points, with a search for the band edges over many further k-points): 64 s on 16 vCPUs (AMD EPYC).", "Together these used 26 vCPU-minutes.", "Of these, the runs added for a study of the band edges with spin–orbit coupling (methods run: r²SCAN+SOC) used 17 vCPU-minutes.", "A calculation may also rest on runs that weren't added for it."]}}